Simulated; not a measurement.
{"formula": "TlNpO4", "space_group": "C2/c", "property": "refractive index and optical absorption", "method": {"name": "r²SCAN with spin–orbit coupling, by independent particles, with the shift that would give HSE06's gap without the coupling, and without excitons, local fields or phonons", "program": "dft", "known_error": "In our tests it missed 15 measured gaps of compounds of Tl, Pb or Bi by 0.4 eV on average, mostly too low, and eight refractive indices were 4% too high."}, "notes": ["Each transition is smeared by 0.1 eV, which limits how well an onset is placed.", "The remaining notes are on the crystal's structure and ground state.", "Where empty 5f levels set the gap, that in r²SCAN can be far narrower than a hybrid functional's, and we haven't tested it against measurement.", "With spin–orbit coupling a gap in r²SCAN is usually too narrow, so it needn't be nearer the real one than the gap without."], "caution": "Some of these results are doubtful; see the notes after them.", "values": {"refractive_index_at_long_wavelengths": 2.23, "electronic_permittivity": 4.99, "refractive_index_at_589_nm": 2.36, "refractive_index_at_589_nm_by_polarisation": {"at 41° from c": 2.23, "along b": 2.39, "at 25° from a": 2.45}, "birefringence_at_long_wavelengths": 0.204, "birefringence_at_589_nm": 0.226, "abbe_number": 9.1, "onset_of_direct_absorption_at_1_per_μm_eV": 2.8, "onset_above_band_gap_eV": 0.06, "onset_of_direct_absorption_at_10_per_μm_eV": 3.31, "direct_absorption_at_589_nm_per_μm": 0, "efficiency_of_an_ideal_solar_cell_0.5_μm_thick_by_direct_absorption_percent": 6.9}, "structure": {"cell": {"a": 13.002, "b": 5.433, "c": 6.027, "beta": 106.32}, "sites": [["Tl", "4e", 0, 0.2175, 0.25], ["Np", "4c", 0.25, 0.25, 0], ["O", "8f", 0.115, 0.3839, 0.9314], ["O", "8f", 0.2013, -0.0152, 0.1647]], "relaxed_in": "r²SCAN", "starting_structure": "a calculated one from the Alexandria database"}, "ground_state": {"method": "r²SCAN", "program": "dft", "energy_above_hull_meV_per_atom": 40, "magnetic_order": "none"}, "notes_on_the_results": {"notes": ["Every transition is moved up by 1.53 eV, which without the coupling would make the least direct gap 3.07 eV, as in HSE06. The coupling narrows r²SCAN's least direct gap by 0.26 eV, to 1.27 eV, which the shift makes 2.80 eV. It narrows r²SCAN's band gap by 0.28 eV, and the same change turns the 3.02 eV in HSE06 into 2.74 eV.", "All polarisations reach 1 per μm together, at 2.80 eV.", "Up to 10 eV, the mean ε₂, smoothed by 0.1 eV, has peaks of 1.1 at 2.9 eV, 3.6 at 4.6 eV and 5.5 at 8.4 eV.", "Sunlight (AM1.5G) offers 3.6 mA/cm² above the band gap of 2.74 eV, of which a film 500 nm thick on a mirror, with no reflection at its front, absorbs 3.1 by direct transitions. With only the radiative loss of a perfect absorber with that gap, a film's efficiency would be 6.9%. That is as uncertain as the absorption near the edge.", "Without the coupling, by the same functional and shift, absorption would reach 1 per μm at 3.18 eV, which is 0.16 eV above its band gap of 3.02 eV; the spread between polarisations would be 0.34 eV; the index at 589 nm would be 2.32; the Abbe number would be 14.1; a film's efficiency would be 2.8%.", "With an empty 5f shell, the real absorption can begin far under HSE06's gap. UO₃'s begins about 1 eV under it (Wei et al., Chem. Sci. 16, 6744, 2025), and uranyl salts absorb from 2.5 eV (Skrodzki et al., Sci. Rep. 8, 11629, 2018), though our HSE06 gives UO₂F₂ a gap of 5.0 eV. The shift exceeds the unshifted direct gap with the coupling, so the strength of the absorption near the edge is uncertain. r²SCAN misplaces the f levels of Np, so the transitions from or to them are unreliable.", "HSE06's own gap with the coupling is 2.62 eV, where this spectrum takes 2.74."]}, "run_times": {"this_property": ["r²SCAN single point (12 atoms, 48 k-points): 14 s on 4 vCPUs (Intel Xeon).", "r²SCAN single point (12 atoms, 243 k-points): 22 s on 16 vCPUs (Intel Xeon).", "HSE06 single point with band energies (12 atoms, 48 k-points, bands at 7 k-points): 2.4 min on 16 vCPUs (AMD EPYC).", "r²SCAN+SOC single point with band energies (12 atoms, 48 k-points, with a search for the band edges over many further k-points): 1.8 min on 16 vCPUs (AMD EPYC).", "r²SCAN+SOC single point with independent-particle optics (12 atoms, 75 k-points, 2,025-point k-mesh for the optics, 132 empty bands): 28 min on 32 vCPUs (Intel Xeon).", "r²SCAN single point with independent-particle optics (12 atoms, 75 k-points, 2,025-point k-mesh for the optics, 66 empty bands): 7.1 min on 16 vCPUs (Intel Xeon).", "r²SCAN single point with independent-particle optics (12 atoms, 100 k-points, 66 empty bands, k·p interpolation between the k-points): 7.3 min on 4 vCPUs (Intel Xeon).", "Together these used 19 vCPU-hours."]}}